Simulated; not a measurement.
{"formula": "AlTaO4", "space_group": "C2/m", "property": "band gap under pressure", "method": {"name": "r²SCAN, from cells of slightly less and more volume with the shape and atoms relaxed, at 0 K", "program": "dft", "known_error": "In our tests of r²SCAN on nine mostly stiff crystals without moments, the gap's dE/d ln V was on average 1.0 eV from the measured one and its dE/dP 7 meV per GPa, though a soft crystal's error per GPa can be many times that."}, "notes": ["The slopes leave out spin–orbit coupling, which can change them.", "The remaining notes are on the crystal's structure and ground state.", "A real form can lie above another if it is made at high pressure or temperature. DFT can also misrank two forms, as r²SCAN puts rutile above anatase, and hcp Co above bcc.", "In a wide-gap oxide of Ti, V, Nb, Ta, Mo or W, the gap in r²SCAN is typically 0 to 15% below the measured edge of absorption, by our tests."], "values": {"gap_slope_with_pressure_meV_per_GPa": 6.8, "gap_slope_with_log_volume_eV": -1.37, "least_direct_gap_slope_with_log_volume_eV": -2.0, "hydrostatic_bulk_modulus_GPa": 201}, "structure": {"cell": {"a": 12.13, "b": 3.778, "c": 6.457, "beta": 107.69}, "sites": [["Al", "4i", 0.201, 0, 0.3208], ["Ta", "4i", 0.1057, 0, 0.7335], ["O", "4i", 0.0576, 0, 0.3646], ["O", "4i", 0.1414, 0, 0.0261], ["O", "4i", 0.2623, 0, 0.642], ["O", "4i", 0.3585, 0, 0.2975]], "relaxed_in": "r²SCAN", "starting_structure": "a measured one from the Crystallography Open Database"}, "ground_state": {"method": "r²SCAN", "program": "dft", "energy_above_hull_meV_per_atom": 7, "band_gap_eV": 4.67, "band_gap_with_spin_orbit_eV": 4.66, "magnetic_order": "none"}, "notes_on_the_results": {"notes": ["With 2% less and more volume (steps of 0.02 in ln V), and the shape and atoms relaxed, the pressure changes by +4.19 and −3.87 GPa, which is a bulk modulus of 201 GPa. Each 1% of volume changes a by 0.37%, b by 0.32% and c by 0.29%, and the angles too.", "The r²SCAN gap changes by +28 meV when squeezed and by −27 meV when stretched, so dE/d ln V is −1.37 eV and dE/dP is 6.8 meV per GPa.", "The least direct gap changes by +39 meV when squeezed and by −40 meV when stretched, so its dE/d ln V is −2.00 eV and its dE/dP is 9.9 meV per GPa.", "The remaining notes are on the crystal's structure and ground state.", "The crystal lies 7 meV per atom above another structure of this formula, a measured one (COD 9004254) in space group Pbcn."]}, "run_times": {"this_property": ["r²SCAN relaxation in a fixed cell, 7 runs (12 atoms, 288 k-points): from 7 s (2 steps) to 28 s (7 steps) on 16 vCPUs (AMD EPYC), summing to 2.1 min.", "r²SCAN single point with band energies, 3 runs (12 atoms, 72 k-points): from 7 s (bands at 68 k-points) to 8 s (bands at 77 k-points) on 4 vCPUs (AMD EPYC), summing to 22 s.", "Together these used 35 vCPU-minutes."]}}